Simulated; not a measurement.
{"formula": "AuSn4", "space_group": "Ccce", "property": "vacancy", "of": {"defect": "Au vacancy", "charge": 0}, "method": {"name": "r²SCAN supercell, relaxed in a fixed cell", "program": "dft", "known_error": "In 25 pure metals the vacancy's energy was 0.3 eV from the measured one on average and up to 1.1 eV off; no alloy or metallic compound was checked, and of magnetic compounds only two oxides, whose O vacancies were 0.3 and 0.9 eV too high."}, "notes": ["It is in a supercell of 60 atoms that repeats every 11.9 Å.", "Its cell was run without spin, so no moment was looked for.", "In the compound the chemical potential of Au is at most its element's, and wherever it is lower, the vacancy costs less by as much.", "The values leave out spin–orbit coupling.", "The remaining notes are on the crystal's structure and ground state.", "r²SCAN puts grey tin, the reference for Sn, about 0.1 eV per atom too far below white tin, the metal (against the real difference in Mehl et al., arXiv:2010.07168). So a metal's formation energy can be about 0.1 eV too high for each Sn atom, as our fit to measured intermetallics also finds, with a wide scatter. That changes its energy above the hull only where elemental Sn is a competing phase."], "values": {"formation_energy_with_its_atom_put_in_its_element_eV": 0.95, "the_same_with_no_atom_moved_eV": 1.32, "element_as": "fcc Au (space group Fm-3m)", "change_of_net_moment_muB": null}, "structure": {"origin_choice": 2, "cell": {"a": 6.577, "b": 11.853, "c": 6.538}, "sites": [["Au", "4a", 0, 0.25, 0.25], ["Sn", "16i", 0.1647, 0.1194, 0.5852]], "relaxed_in": "r²SCAN", "starting_structure": "a measured one from the Crystallography Open Database"}, "ground_state": {"method": "r²SCAN", "program": "dft", "energy_above_hull_meV_per_atom": 85, "magnetic_order": "none"}, "notes_on_the_results": {"notes": ["Relaxing moves the nearest atoms: 8 Sn by 0.18 Å inwards on average. The distances that shorten by 0.4 Å or more, to under 3.6 Å, are 2 Sn–Sn from 3.77 to 3.34 Å.", "A learned potential (PET-OMat) gave DFT its first guess, and found no other low minimum by pushing the atoms around this vacancy.", "The remaining notes are on the crystal's structure and ground state.", "The crystal's relaxation began in space group Aea2 with 10 atoms in the primitive cell, and ended within 0.03 Å of the higher symmetry of space group Ccce."]}, "run_times": {"this_property": ["The learned potential PET-OMat, relaxations of a supercell with a vacancy (59 atoms, 1 defect position): 32 s on 16 vCPUs (AMD EPYC).", "r²SCAN relaxation in a fixed cell, 2 runs (16 k-points): 71 s (60 atoms, 4 steps) and 72 s (59 atoms, 5 steps) on 16 vCPUs (AMD EPYC).", "r²SCAN single point, 3 runs: from 14 s (10 atoms, 750 k-points) to 3.2 min (59 atoms, 5×5×5 k-mesh) on 16 vCPUs (AMD EPYC), summing to 4.2 min.", "r²SCAN single point (10 atoms, 96 k-points): 12 s on 4 vCPUs (AMD EPYC).", "Together these used 1.9 vCPU-hours.", "Its runs, timed or not, include those on the perfect crystal, but not any shared ones behind its element's energy."]}}